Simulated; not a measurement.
{"material": "amorphous SiO₂/largely crystalline HfO₂ with an oxide layer of 75% Ag and 25% C", "family": "dipole layers between amorphous silica and largely crystalline hafnia", "design": {"dopant": "C", "codopant": "Ag", "share": 75}, "added_cations_1e14_per_cm2": {"Ag": 5.44, "C": 1.81}, "method": "Learned potentials made this structure. NEP89 quenched the two films, and PET-MAD relaxed them, and then, with every mass set to 25 u, melted the middle of the stack at 5000 K, held it at 3200 K for 4.5 ps, cooled it to 1400 K in 9 ps and then to 100 K, and relaxed it. r²SCAN at 500 eV (PAW, Γ point, dipole correction) then relaxed it for up to 12 steps, towards 0.12 eV/Å. Atoms tagged 0 stayed where the potentials put them, and those tagged 2 moved as one body. The undoped stacks' and crystalline oxides' values were calculated beforehand in the DFT code, with the same PAW files. A threshold shift is the vacuum step of a blank, which is the same stack with a layer of HfO₂, less this stack's. In trials with C alone, no chain of bonds joined the silica to the hafnia in 12 of 16 cells. The shift of such a cell is that of two separate faces with the oxide between them, and not of a bonded gate stack. About half of the carbon was free CO₂.", "check_against_measurements": "This method missed its check: for six elements, differences between mean shifts were 0.32 V off, where 0.25 was allowed and predicting no change gives 0.44. That supports a large change's direction, and not its size. The other quantities are unchecked. No measured shift was compared for Ag. No measured shift was compared for C.", "limits": "There is no silicon channel, gate metal or fixed charge, and the layer was put at the interface by hand. The potentials have no explicit long-range electrostatics. PET-MAD's energies favour large dipoles more than r²SCAN's do, so it probably exaggerates differences between layers. The slab's free faces can set its gap. The melt's height is fixed by an assumed volume for each oxide, which the added thickness mostly repeats.", "note": "This is one small glass. Its step scatters from glass to glass by 0.6 to 1.2 V, depending on the layer, so only the mean of many is a prediction. A state's shares are as the DFT code divides it among the atoms, and another division would give other shares.", "zero_of_the_shifts": "The blank only adds HfO₂ to HfO₂, which should shift nothing, yet its vacuum step lies 0.26 ± 0.05 V from that of the stack with no layer, for an unknown cause. So the zero of these shifts is unsure by about that much, and those from the blank were mostly more negative than the measured ones.", "threshold_shift_of_all_cells_V": {"mean": -0.906, "standard_error": 0.093, "cells": 125, "mean_from_the_stack_with_no_layer": -0.631}, "r2SCAN": {"vacuum_step_hafnia_less_silica_eV": -1.396, "slab_gap_eV": 2.854, "highest_filled_state_shares": {"O": 0.37, "Si": 0.01, "Hf": 0.02, "Ag": 0.59, "C": 0.0}, "lowest_empty_state_shares": {"O": 0.43, "Si": 0.02, "Hf": 0.07, "Ag": 0.45, "C": 0.03}, "threshold_shift_V": 0.446, "largest_force_left_eV_per_angstrom": 0.415, "dopants": {"Ag": {"effective_coordination_number": 2.83, "oxygen_bond_angstrom": 2.279, "share_of_its_oxygens_on_Si": 0.31, "share_of_its_oxygens_on_Hf": 0.69}, "C": {"effective_coordination_number": 2.95, "oxygen_bond_angstrom": 1.285, "share_of_its_oxygens_on_Si": 0.0, "share_of_its_oxygens_on_Hf": 0.67}}, "Si_O_Si_bridges": 45, "oxygens_on_one_Si": 6, "O_O_bonds": 0}, "structure_from_the_learned_potentials": {"cell_angstrom": [10.5, 10.5, 29.0], "elements": "O O O O Si O O Si O O O Si O O Si O O Si O O O O O O O O O O Si O Si O Si O O Si O Si O O O O Si O Si O O Si O O Si Si Si O O Si O O O O O Si Si O Si Si O Si Si Si O O O O O O O O O O Hf Hf Hf Hf Hf O Hf O O Hf Hf O O O O O O O O Hf O O O Hf Hf O Hf O O Hf Hf O Hf O O Hf O O O O O O Hf O O Hf Hf Hf O O Hf Hf Hf O Hf O O O O O O O O O Ag Ag O O Ag C Ag C O O Ag O O Ag O", "tags": "010000101011000010001100101101100111011101101010101010001111111000110110212121212221211122121222221122121221111222212111122112112111222211111221111111111111111", "positions_angstrom": [[1.927, 1.31, 7.663], [9.26, 8.348, 12.41], [3.949, 4.829, 5.892], [0.362, 1.265, 5.542], [1.901, 1.433, 6.03], [4.692, 8.739, 5.408], [8.232, 6.105, 11.684], [2.369, 4.428, 6.022], [1.279, 1.934, 11.971], [0.579, 6.617, 7.466], [2.821, 6.601, 10.682], [6.884, 6.208, 10.778], [9.398, 4.539, 7.243], [5.057, 4.369, 8.092], [8.849, 8.543, 6.088], [2.846, 0.21, 5.516], [1.796, 10.012, 15.8], [0.757, 1.27, 8.779], [10.086, 7.746, 5.366], [2.122, 8.178, 5.887], [5.034, 6.37, 14.836], [0.474, 6.276, 11.953], [7.41, 8.107, 5.455], [7.438, 3.297, 8.468], [5.603, 2.434, 10.106], [5.612, 6.641, 6.701], [4.674, 7.919, 9.455], [1.886, 10.029, 12.45], [5.364, 5.053, 6.662], [2.132, 4.264, 11.316], [4.528, 1.292, 10.437], [6.166, 9.104, 7.526], [8.04, 3.655, 6.991], [3.14, 2.064, 10.09], [0.509, 5.271, 9.582], [8.52, 8.136, 9.238], [9.86, 1.13, 7.975], [0.847, 0.393, 11.578], [4.284, 0.76, 11.966], [0.712, 2.686, 9.58], [2.357, 2.89, 5.468], [8.198, 9.47, 10.164], [9.579, 7.011, 11.566], [6.804, 4.389, 6.181], [1.858, 2.808, 10.725], [1.598, 4.3, 7.477], [3.912, 8.627, 11.938], [5.981, 8.136, 6.218], [7.356, 10.207, 12.686], [1.528, 5.65, 5.267], [3.519, 9.992, 12.68], [9.491, 1.085, 6.388], [6.071, 3.696, 9.219], [8.904, 10.156, 5.936], [3.611, 9.394, 7.714], [0.962, 7.053, 5.948], [1.56, 5.954, 15.54], [9.793, 7.506, 10.022], [7.284, 7.101, 9.466], [1.007, 0.157, 9.957], [6.441, 4.76, 10.33], [8.56, 9.705, 11.774], [4.204, 7.442, 10.912], [8.875, 8.168, 7.662], [4.966, 9.235, 8.605], [0.256, 5.11, 7.981], [5.574, 6.814, 11.514], [1.491, 5.677, 10.822], [3.306, 9.262, 6.114], [0.328, 0.025, 16.28], [5.008, 0.033, 9.552], [8.444, 2.309, 6.168], [2.535, 6.601, 23.671], [6.462, 2.732, 19.271], [2.531, 1.352, 23.674], [2.493, 0.082, 20.094], [6.033, 9.041, 23.729], [7.404, 4.056, 17.251], [4.28, 1.391, 21.719], [5.619, 4.862, 13.226], [9.534, 5.23, 22.199], [4.284, 2.644, 23.304], [0.784, 7.893, 23.301], [8.846, 7.93, 17.132], [7.782, 7.894, 23.301], [5.647, 0.67, 16.134], [0.781, 6.294, 19.531], [4.211, 10.003, 17.948], [7.782, 1.394, 21.719], [0.784, 2.643, 23.302], [3.608, 0.438, 15.983], [2.534, 9.042, 23.733], [9.706, 9.344, 16.136], [0.785, 4.115, 21.913], [0.779, 1.392, 21.717], [2.534, 3.792, 23.731], [9.532, 6.598, 23.671], [7.781, 6.643, 21.717], [3.946, 9.858, 14.23], [0.801, 9.628, 19.423], [6.032, 6.6, 23.671], [9.534, 3.789, 23.725], [2.206, 7.906, 19.435], [2.536, 10.48, 22.204], [6.02, 2.469, 17.234], [6.033, 1.351, 23.674], [6.033, 5.23, 22.2], [6.056, 0.186, 19.963], [10.284, 7.916, 18.717], [8.039, 1.219, 19.582], [4.212, 0.898, 19.515], [7.783, 9.366, 21.913], [6.033, 10.48, 22.204], [9.534, 9.038, 23.725], [6.034, 3.792, 23.728], [7.292, 7.356, 19.834], [4.281, 6.641, 21.714], [5.562, 8.14, 19.508], [2.554, 5.404, 20.054], [7.459, 0.856, 17.706], [6.241, 5.516, 20.083], [4.283, 4.114, 21.914], [4.283, 7.892, 23.301], [0.962, 5.513, 17.631], [10.014, 6.484, 16.24], [7.784, 2.644, 23.302], [6.124, 5.722, 16.651], [6.228, 9.708, 17.705], [4.283, 9.364, 21.915], [5.156, 4.008, 16.282], [7.823, 4.311, 19.179], [3.95, 6.867, 19.508], [9.535, 10.48, 22.202], [0.787, 9.366, 21.915], [2.534, 5.229, 22.201], [7.783, 4.116, 21.912], [4.132, 2.104, 17.991], [7.911, 8.932, 18.692], [6.854, 8.229, 16.432], [9.084, 2.824, 19.429], [9.443, 5.515, 20.058], [9.534, 1.348, 23.674], [0.782, 6.641, 21.717], [9.583, 10.437, 20.142], [4.223, 3.382, 13.899], [3.001, 7.685, 14.921], [7.079, 5.625, 14.752], [4.511, 6.322, 17.724], [8.492, 0.664, 14.375], [0.682, 6.001, 16.438], [1.112, 2.462, 14.319], [5.909, 5.611, 14.177], [10.199, 1.307, 15.536], [0.596, 0.248, 17.884], [2.921, 4.25, 16.437], [7.684, 6.348, 18.121], [3.135, 2.111, 15.195], [6.621, 8.968, 14.348], [9.788, 0.286, 11.908]]}, "structure_after_r2SCAN": {"cell_angstrom": [10.5, 10.5, 29.0], "elements": "O O O O Si O O Si O O O Si O O Si O O Si O O O O O O O O O O Si O Si O Si O O Si O Si O O O O Si O Si O O Si O O Si Si Si O O Si O O O O O Si Si O Si Si O Si Si Si O O O O O O O O O O Hf Hf Hf Hf Hf O Hf O O Hf Hf O O O O O O O O Hf O O O Hf Hf O Hf O O Hf Hf O Hf O O Hf O O O O O O Hf O O Hf Hf Hf O O Hf Hf Hf O Hf O O O O O O O O O Ag Ag O O Ag C Ag C O O Ag O O Ag O", "tags": "010000101011000010001100101101100111011101101010101010001111111000110110212121212221211122121222221122121221111222212111122112112111222211111221111111111111111", "positions_angstrom": [[1.927, 1.31, 7.663], [9.127, 8.314, 12.387], [3.949, 4.829, 5.892], [0.362, 1.265, 5.542], [1.901, 1.433, 6.03], [4.692, 8.739, 5.408], [8.293, 6.012, 11.64], [2.369, 4.428, 6.022], [1.23, 1.851, 11.982], [0.579, 6.617, 7.466], [2.876, 6.533, 10.656], [6.924, 6.141, 10.763], [9.398, 4.539, 7.243], [5.057, 4.369, 8.092], [8.849, 8.543, 6.088], [2.846, 0.21, 5.516], [1.3, 9.769, 15.582], [0.757, 1.27, 8.779], [10.086, 7.746, 5.366], [2.122, 8.178, 5.887], [3.973, 6.706, 15.13], [0.506, 6.341, 11.945], [7.41, 8.107, 5.455], [7.438, 3.297, 8.468], [5.564, 2.41, 10.079], [5.612, 6.641, 6.701], [4.709, 7.935, 9.493], [1.797, 9.885, 12.329], [5.364, 5.053, 6.662], [2.026, 4.23, 11.376], [4.468, 1.286, 10.407], [6.166, 9.104, 7.526], [8.04, 3.655, 6.991], [3.096, 2.1, 10.094], [0.521, 5.285, 9.582], [8.501, 8.091, 9.219], [9.86, 1.13, 7.975], [0.776, 0.339, 11.535], [4.186, 0.695, 11.899], [0.67, 2.674, 9.593], [2.357, 2.89, 5.468], [8.098, 9.409, 10.111], [9.58, 7.008, 11.55], [6.804, 4.389, 6.181], [1.789, 2.772, 10.768], [1.598, 4.3, 7.477], [3.943, 8.551, 11.988], [5.981, 8.136, 6.218], [7.204, 10.208, 12.526], [1.528, 5.65, 5.267], [3.415, 9.934, 12.606], [9.491, 1.085, 6.388], [6.062, 3.674, 9.219], [8.904, 10.156, 5.936], [3.611, 9.394, 7.714], [0.962, 7.053, 5.948], [0.492, 5.332, 15.394], [9.793, 7.529, 10.019], [7.327, 6.981, 9.419], [0.984, 0.129, 9.916], [6.426, 4.692, 10.379], [8.459, 9.668, 11.71], [4.247, 7.387, 10.936], [8.875, 8.168, 7.662], [4.966, 9.235, 8.605], [0.256, 5.11, 7.981], [5.641, 6.772, 11.516], [1.51, 5.674, 10.83], [3.306, 9.262, 6.114], [-0.115, -0.091, 16.12], [4.98, 0.056, 9.506], [8.444, 2.309, 6.168], [1.931, 6.683, 23.629], [5.946, 2.881, 19.242], [1.926, 1.434, 23.632], [1.866, 0.147, 20.067], [5.428, 9.123, 23.688], [6.752, 4.177, 17.137], [3.676, 1.473, 21.678], [3.967, 5.504, 13.226], [8.929, 5.312, 22.158], [3.679, 2.727, 23.262], [0.18, 7.975, 23.259], [8.243, 7.978, 17.094], [7.177, 7.976, 23.259], [5.058, 0.82, 16.172], [0.174, 6.37, 19.488], [3.633, 10.1, 17.887], [7.178, 1.476, 21.677], [0.179, 2.725, 23.26], [3.076, 0.351, 15.838], [1.929, 9.124, 23.691], [9.204, 9.288, 16.043], [0.18, 4.197, 21.871], [0.175, 1.475, 21.676], [1.929, 3.875, 23.689], [8.927, 6.68, 23.63], [7.176, 6.726, 21.675], [3.73, 9.94, 14.178], [0.212, 9.692, 19.357], [5.427, 6.682, 23.63], [8.929, 3.871, 23.683], [1.6, 7.978, 19.402], [1.931, 10.562, 22.163], [5.38, 2.589, 17.221], [5.428, 1.434, 23.632], [5.428, 5.312, 22.159], [5.474, 0.297, 19.909], [9.688, 7.976, 18.668], [7.477, 1.38, 19.54], [3.597, 0.933, 19.487], [7.178, 9.449, 21.872], [5.429, 10.562, 22.162], [8.929, 9.12, 23.683], [5.429, 3.874, 23.686], [6.68, 7.446, 19.792], [3.676, 6.724, 21.673], [4.954, 8.236, 19.506], [1.947, 5.485, 20.019], [6.908, 0.973, 17.683], [5.658, 5.604, 20.054], [3.678, 4.197, 21.872], [3.678, 7.974, 23.26], [0.33, 5.488, 17.608], [9.235, 6.358, 16.297], [7.179, 2.727, 23.26], [5.414, 5.796, 16.57], [5.679, 9.844, 17.666], [3.679, 9.447, 21.873], [4.46, 4.083, 16.226], [7.237, 4.438, 19.072], [3.35, 6.956, 19.511], [8.93, 10.562, 22.16], [0.182, 9.448, 21.873], [1.929, 5.312, 22.159], [7.178, 4.198, 21.871], [3.572, 2.303, 18.145], [7.331, 9.004, 18.646], [6.304, 8.396, 16.352], [8.539, 2.97, 19.311], [8.82, 5.638, 20.013], [8.929, 1.43, 23.632], [0.178, 6.723, 21.675], [9.013, 10.556, 20.069], [3.127, 3.625, 14.014], [1.97, 7.703, 15.099], [5.828, 5.816, 14.495], [3.903, 6.322, 17.778], [8.215, 0.768, 14.152], [-0.157, 5.725, 16.4], [0.424, 3.042, 14.752], [4.578, 6.007, 14.193], [9.87, 1.244, 15.4], [0.225, 0.163, 17.71], [2.238, 4.13, 16.873], [7.006, 6.451, 18.049], [2.476, 2.033, 15.274], [6.257, 9.191, 14.246], [9.708, 0.222, 11.829]]}, "run_times": ["melt and quench of 2 cells with the learned potential PET-MAD, 64 runs (159 atoms): 2,135 to 7,452 s each on 4 vCPUs (AMD EPYC, Intel Xeon).", "r²SCAN relaxation, 126 runs (159 atoms): 114 to 886 s each on 16 vCPUs (AMD EPYC, Intel Xeon).", "HSE06 single point, 4 runs (159 atoms): 567 to 666 s each on 16 vCPUs (AMD EPYC, Intel Xeon)."]}